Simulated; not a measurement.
{"material": "amorphous SiO₂/largely crystalline HfO₂ with an oxide layer of 75% Mo and 25% Te", "family": "dipole layers between amorphous silica and largely crystalline hafnia", "design": {"dopant": "Te", "codopant": "Mo", "share": 75}, "added_cations_1e14_per_cm2": {"Mo": 5.44, "Te": 1.81}, "method": "Learned potentials made this structure. NEP89 quenched the two films, and PET-MAD relaxed them, and then, with every mass set to 25 u, melted the middle of the stack at 5000 K, held it at 3200 K for 4.5 ps, cooled it to 1400 K in 9 ps and then to 100 K, and relaxed it. r²SCAN at 500 eV (PAW, Γ point, dipole correction) then relaxed it for up to 12 steps, towards 0.12 eV/Å. Atoms tagged 0 stayed where the potentials put them, and those tagged 2 moved as one body. The undoped stacks' and crystalline oxides' values were calculated beforehand in the DFT code, with the same PAW files. A threshold shift is the vacuum step of a blank, which is the same stack with a layer of HfO₂, less this stack's.", "check_against_measurements": "This method missed its check: for six elements, differences between mean shifts were 0.32 V off, where 0.25 was allowed and predicting no change gives 0.44. That supports a large change's direction, and not its size. The other quantities are unchecked. No measured shift was compared for Mo. No measured shift was compared for Te.", "limits": "There is no silicon channel, gate metal or fixed charge, and the layer was put at the interface by hand. The potentials have no explicit long-range electrostatics. PET-MAD's energies favour large dipoles more than r²SCAN's do, so it probably exaggerates differences between layers. The slab's free faces can set its gap. The melt's height is fixed by an assumed volume for each oxide, which the added thickness mostly repeats.", "note": "This is one small glass. Its step scatters from glass to glass by 0.6 to 1.2 V, depending on the layer, so only the mean of many is a prediction. A state's shares are as the DFT code divides it among the atoms, and another division would give other shares.", "zero_of_the_shifts": "The blank only adds HfO₂ to HfO₂, which should shift nothing, yet its vacuum step lies 0.26 ± 0.05 V from that of the stack with no layer, for an unknown cause. So the zero of these shifts is unsure by about that much, and those from the blank were mostly more negative than the measured ones.", "threshold_shift_of_all_cells_V": {"mean": -0.479, "standard_error": 0.072, "cells": 123, "mean_from_the_stack_with_no_layer": -0.195}, "r2SCAN": {"vacuum_step_hafnia_less_silica_eV": -0.422, "slab_gap_eV": 2.069, "highest_filled_state_shares": {"O": 0.94, "Si": 0.0, "Hf": 0.04, "Mo": 0.01, "Te": 0.0}, "lowest_empty_state_shares": {"O": 0.4, "Si": 0.02, "Hf": 0.0, "Mo": 0.58, "Te": 0.01}, "threshold_shift_V": -0.995, "largest_force_left_eV_per_angstrom": 0.07, "dopants": {"Mo": {"effective_coordination_number": 4.02, "oxygen_bond_angstrom": 1.791, "share_of_its_oxygens_on_Si": 0.15, "share_of_its_oxygens_on_Hf": 0.59}, "Te": {"effective_coordination_number": 3.37, "oxygen_bond_angstrom": 1.921, "share_of_its_oxygens_on_Si": 0.43, "share_of_its_oxygens_on_Hf": 0.43}}, "Si_O_Si_bridges": 43, "oxygens_on_one_Si": 11, "O_O_bonds": 0}, "structure_from_the_learned_potentials": {"cell_angstrom": [10.5, 10.5, 31.0], "elements": "O O O O O O Si O O O O O Si Si O O Si O O Si O O Si Si O O O Si O Si Si O O O O O Si O O O Si O O Si Si Si O Si Si Si Si Si O O Si Si O O O O O Si O O Si O O O O O O O Hf O Hf Hf O Hf Hf Hf O Hf O O O O O O O Hf Hf O Hf Hf O O O O Hf O O O Hf O O O O Hf O O O O O Hf O O O Hf Hf Hf O Hf O O O Hf Hf O O O O O O O O O O Hf Hf O O O Hf O Mo O O Mo O Mo O O Te O O O Mo Mo O O O O O O O Mo O Te O O O O O O", "tags": "110111010000111101000011111101010110011010100010111110011111100110000001211121212222122121212111212211212112111221112111122221221122122221211122111111111111111111111111111111", "positions_angstrom": [[7.87, 6.311, 12.053], [3.966, 4.747, 15.414], [5.738, 10.232, 6.476], [5.143, 6.983, 11.563], [1.752, 3.614, 11.498], [3.896, 0.96, 13.192], [6.43, 6.566, 7.704], [10.304, 7.472, 12.156], [1.25, 0.537, 7.589], [0.655, 1.933, 5.468], [3.642, 8.702, 6.914], [6.142, 5.999, 9.226], [6.408, 2.59, 10.552], [4.814, 6.334, 10.114], [10.052, 1.375, 9.303], [3.953, 0.251, 10.778], [0.728, 7.141, 8.105], [2.318, 1.946, 9.525], [9.621, 7.134, 5.558], [8.644, 1.46, 8.443], [10.139, 5.967, 7.862], [3.02, 0.403, 5.796], [2.899, 4.776, 11.595], [7.329, 9.63, 13.996], [6.052, 8.582, 13.568], [8.637, 3.964, 12.821], [10.268, 5.136, 11.076], [5.429, 1.446, 13.33], [0.461, 9.756, 5.363], [4.802, 7.904, 12.852], [0.999, 1.764, 8.625], [3.881, 5.012, 10.325], [2.16, 6.698, 7.452], [0.841, 7.277, 9.718], [4.99, 2.44, 9.751], [4.944, 6.432, 6.989], [1.363, 0.512, 5.972], [6.608, 4.098, 11.156], [4.163, 7.001, 14.087], [7.773, 0.113, 8.217], [3.822, 1.32, 9.607], [8.379, 9.39, 6.046], [7.645, 2.271, 9.519], [7.14, 9.61, 7.103], [4.124, 10.233, 6.853], [3.674, 7.267, 7.624], [3.799, 4.386, 12.847], [10.28, 2.947, 6.453], [0.634, 6.536, 11.131], [8.868, 7.248, 12.916], [4.803, 4.315, 14.103], [7.303, 4.841, 12.422], [7.813, 9.173, 15.521], [0.056, 8.493, 7.509], [9.87, 8.713, 6.056], [3.212, 10.42, 12.161], [3.592, 8.899, 12.502], [8.669, 0.355, 13.991], [2.081, 6.179, 11.776], [6.245, 1.667, 11.907], [8.603, 4.485, 15.977], [9.252, 5.818, 6.506], [8.962, 2.128, 6.991], [6.24, 5.03, 13.664], [9.325, 5.972, 15.863], [9.746, 4.379, 5.862], [3.961, 7.389, 9.22], [6.796, 8.162, 7.767], [7.65, 5.815, 6.911], [4.055, 0.388, 8.347], [0.745, 3.134, 7.769], [1.643, 0.108, 11.939], [5.248, 6.609, 24.107], [8.235, 6.216, 21.859], [0.096, 2.626, 21.426], [2.162, 4.918, 16.389], [5.248, 2.725, 25.58], [7.488, 4.32, 22.001], [3.498, 4.021, 25.21], [7.41, 8.39, 17.5], [1.748, 2.726, 25.582], [6.999, 9.272, 25.208], [10.498, 0.242, 23.822], [6.998, 2.771, 23.626], [2.084, 9.242, 21.311], [5.25, 7.977, 25.578], [5.248, 10.418, 25.632], [0.56, 10.106, 14.342], [3.496, 2.77, 23.625], [3.49, 7.938, 21.525], [3.498, 9.272, 25.208], [0.373, 8.73, 16.571], [6.996, 4.021, 25.21], [1.84, 5.443, 20.241], [5.306, 6.683, 22.026], [0.327, 4.472, 20.95], [3.498, 0.243, 23.818], [0.14, 9.151, 19.31], [8.746, 6.608, 24.108], [0.002, 8.022, 23.622], [1.82, 1.619, 22.063], [5.082, 2.147, 19.202], [10.498, 9.269, 25.209], [3.526, 4.311, 20.724], [3.499, 5.494, 23.821], [6.951, 2.415, 16.826], [6.114, 4.185, 20.687], [1.748, 6.607, 24.106], [1.783, 2.362, 19.821], [8.582, 6.902, 16.953], [4.885, 4.802, 18.167], [8.748, 7.976, 25.579], [8.748, 10.418, 25.637], [5.795, 0.357, 20.519], [0.662, 4.355, 13.804], [2.06, 4.381, 18.296], [10.499, 2.769, 23.628], [1.712, 0.131, 19.994], [8.748, 10.272, 19.745], [3.548, 2.386, 21.308], [8.652, 2.781, 21.732], [5.249, 1.358, 24.107], [3.499, 8.021, 23.623], [1.748, 5.167, 25.633], [5.248, 5.167, 25.635], [9.601, 10.283, 15.841], [1.748, 1.358, 24.11], [8.749, 2.727, 25.583], [7.343, 1.081, 19.45], [7.528, 9.863, 21.369], [8.744, 5.167, 25.636], [6.997, 5.494, 23.82], [2.0, 6.543, 21.922], [7.002, 8.022, 23.622], [1.748, 7.976, 25.577], [7.0, 0.246, 23.82], [1.749, 10.417, 25.635], [6.951, 7.845, 21.279], [10.497, 4.021, 25.212], [2.585, 9.181, 18.513], [5.815, 10.131, 17.956], [5.196, 8.954, 20.878], [8.75, 1.359, 24.111], [10.496, 5.494, 23.822], [1.007, 2.612, 18.025], [2.753, 6.985, 16.766], [6.286, 6.644, 19.573], [4.127, 7.69, 15.819], [4.249, 1.57, 16.683], [1.128, 8.279, 18.118], [5.662, 7.533, 16.697], [10.36, 1.957, 12.56], [8.095, 2.781, 15.34], [9.505, 1.793, 16.093], [5.31, 1.599, 22.004], [1.024, 0.816, 17.951], [0.047, 3.74, 12.369], [5.601, 1.414, 17.675], [8.703, 10.0, 17.671], [9.957, 3.09, 18.508], [6.288, 0.417, 14.2], [9.077, 6.597, 14.373], [0.404, 5.774, 16.096], [3.591, 6.692, 19.818], [3.786, 9.314, 15.659], [5.017, 5.416, 19.724], [7.918, 8.374, 19.458], [10.316, 10.46, 12.668], [5.349, 2.787, 14.229], [3.659, 0.619, 20.312], [1.418, 3.053, 16.291], [0.938, 6.658, 18.832], [10.278, 0.788, 20.589], [8.343, 8.765, 12.945]]}, "structure_after_r2SCAN": {"cell_angstrom": [10.5, 10.5, 31.0], "elements": "O O O O O O Si O O O O O Si Si O O Si O O Si O O Si Si O O O Si O Si Si O O O O O Si O O O Si O O Si Si Si O Si Si Si Si Si O O Si Si O O O O O Si O O Si O O O O O O O Hf O Hf Hf O Hf Hf Hf O Hf O O O O O O O Hf Hf O Hf Hf O O O O Hf O O O Hf O O O O Hf O O O O O Hf O O O Hf Hf Hf O Hf O O O Hf Hf O O O O O O O O O O Hf Hf O O O Hf O Mo O O Mo O Mo O O Te O O O Mo Mo O O O O O O O Mo O Te O O O O O O", "tags": "110111010000111101000011111101010110011010100010111110011111100110000001211121212222122121212111212211212112111221112111122221221122122221211122111111111111111111111111111111", "positions_angstrom": [[8.008, 6.276, 12.054], [4.231, 4.798, 15.464], [5.738, 10.232, 6.476], [5.226, 7.021, 11.547], [1.908, 3.571, 11.554], [4.032, 0.91, 13.228], [6.43, 6.566, 7.704], [10.424, 7.433, 12.143], [1.25, 0.537, 7.589], [0.655, 1.933, 5.468], [3.642, 8.702, 6.914], [6.142, 5.999, 9.226], [6.437, 2.578, 10.566], [4.837, 6.355, 10.126], [10.054, 1.372, 9.297], [4.007, 0.246, 10.782], [0.728, 7.141, 8.105], [2.324, 1.93, 9.521], [9.621, 7.134, 5.558], [8.644, 1.46, 8.443], [10.139, 5.967, 7.862], [3.02, 0.403, 5.796], [3.013, 4.763, 11.646], [7.485, 9.627, 14.017], [6.185, 8.662, 13.485], [8.76, 3.886, 12.743], [10.412, 5.069, 11.067], [5.56, 1.421, 13.368], [0.461, 9.756, 5.363], [4.921, 7.937, 12.851], [0.999, 1.764, 8.625], [3.966, 5.002, 10.356], [2.16, 6.698, 7.452], [0.885, 7.251, 9.712], [5.008, 2.434, 9.777], [4.944, 6.432, 6.989], [1.363, 0.512, 5.972], [6.669, 4.083, 11.163], [4.386, 7.007, 14.104], [7.773, 0.113, 8.217], [3.838, 1.315, 9.618], [8.379, 9.39, 6.046], [7.654, 2.269, 9.51], [7.14, 9.61, 7.103], [4.124, 10.233, 6.853], [3.674, 7.267, 7.624], [3.929, 4.436, 12.905], [10.28, 2.947, 6.453], [0.734, 6.483, 11.124], [9.021, 7.182, 12.939], [4.984, 4.317, 14.121], [7.442, 4.799, 12.402], [7.97, 9.153, 15.545], [0.056, 8.493, 7.509], [9.87, 8.713, 6.056], [3.306, 10.412, 12.187], [3.67, 8.885, 12.522], [8.825, 0.322, 13.968], [2.185, 6.163, 11.778], [6.321, 1.638, 11.911], [8.964, 4.377, 16.012], [9.252, 5.818, 6.506], [8.962, 2.128, 6.991], [6.419, 5.004, 13.668], [9.606, 5.896, 15.86], [9.746, 4.379, 5.862], [3.961, 7.389, 9.22], [6.796, 8.162, 7.767], [7.65, 5.815, 6.911], [4.055, 0.388, 8.347], [0.745, 3.134, 7.769], [1.741, 0.119, 11.963], [5.654, 6.492, 24.16], [8.616, 6.106, 21.906], [0.496, 2.529, 21.476], [2.435, 4.906, 16.457], [5.653, 2.608, 25.633], [7.874, 4.208, 22.059], [3.903, 3.904, 25.263], [7.695, 8.298, 17.558], [2.154, 2.609, 25.636], [7.405, 9.155, 25.261], [10.904, 0.125, 23.875], [7.403, 2.654, 23.679], [2.469, 9.133, 21.358], [5.656, 7.86, 25.631], [5.653, 10.3, 25.685], [0.655, 9.856, 14.232], [3.901, 2.653, 23.678], [3.88, 7.838, 21.585], [3.904, 9.154, 25.261], [0.724, 8.736, 16.603], [7.401, 3.904, 25.263], [2.192, 5.378, 20.295], [5.694, 6.567, 22.073], [0.705, 4.377, 20.996], [3.904, 0.126, 23.872], [0.513, 9.099, 19.32], [9.151, 6.49, 24.161], [0.407, 7.905, 23.675], [2.218, 1.498, 22.105], [5.464, 2.042, 19.254], [10.904, 9.152, 25.262], [3.866, 4.231, 20.792], [3.905, 5.377, 23.874], [7.369, 2.306, 16.903], [6.446, 4.062, 20.809], [2.153, 6.49, 24.159], [2.195, 2.299, 19.886], [8.869, 6.843, 16.934], [5.243, 4.672, 18.272], [9.154, 7.859, 25.632], [9.153, 10.301, 25.69], [6.178, 0.243, 20.572], [0.738, 4.338, 13.812], [2.403, 4.339, 18.35], [10.904, 2.652, 23.681], [2.113, 0.039, 20.065], [9.134, 10.171, 19.77], [3.942, 2.302, 21.371], [9.052, 2.686, 21.782], [5.655, 1.241, 24.161], [3.905, 7.904, 23.676], [2.153, 5.05, 25.686], [5.653, 5.05, 25.688], [9.829, 10.144, 15.82], [2.153, 1.24, 24.163], [9.155, 2.61, 25.636], [7.711, 0.962, 19.465], [7.939, 9.751, 21.402], [9.15, 5.05, 25.689], [7.402, 5.376, 23.874], [2.391, 6.447, 21.978], [7.407, 7.905, 23.676], [2.153, 7.859, 25.63], [7.406, 0.128, 23.873], [2.154, 10.3, 25.689], [7.346, 7.724, 21.317], [10.902, 3.904, 25.265], [2.985, 9.071, 18.582], [6.153, 10.01, 18.021], [5.59, 8.84, 20.939], [9.155, 1.242, 24.164], [10.901, 5.377, 23.875], [1.444, 2.527, 18.079], [3.036, 6.969, 16.826], [6.691, 6.507, 19.626], [4.432, 7.62, 15.865], [4.668, 1.512, 16.732], [1.515, 8.228, 18.128], [5.966, 7.399, 16.726], [10.524, 1.896, 12.688], [8.423, 2.686, 15.381], [9.847, 1.658, 16.033], [5.706, 1.492, 22.054], [1.547, 0.746, 18.006], [0.177, 3.675, 12.383], [5.997, 1.304, 17.743], [9.038, 9.878, 17.676], [10.361, 2.925, 18.533], [6.465, 0.435, 14.245], [9.281, 6.483, 14.365], [0.693, 5.761, 16.088], [3.982, 6.602, 19.87], [4.171, 9.261, 15.76], [5.389, 5.315, 19.816], [8.286, 8.274, 19.481], [10.409, 10.402, 12.62], [5.472, 2.777, 14.234], [4.055, 0.52, 20.384], [1.772, 3.026, 16.333], [1.292, 6.617, 18.874], [10.662, 0.714, 20.609], [8.502, 8.694, 13.021]]}, "run_times": ["melt and quench of 2 cells with the learned potential PET-MAD, 64 runs (174 atoms): 2,649 to 7,517 s each on 4 vCPUs (AMD EPYC, Intel Xeon).", "r²SCAN relaxation, 128 runs (174 atoms): 119 to 996 s each on 16 vCPUs (AMD EPYC, Intel Xeon).", "HSE06 single point, 4 runs (174 atoms): 611 to 1,104 s each on 16 vCPUs (AMD EPYC, Intel Xeon)."]}